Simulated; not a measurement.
{"formula": "AgZnNiF6", "space_group": "C2/c", "property": "orbital make-up of the electronic states", "method": {"name": "r²SCAN+U (U = 2.4 eV on Ni), with Löwdin's projections of the states", "program": "our DFT code", "known_error": "In our tests on eleven compounds of Cr to Ni, VASP's U, which acts on other orbitals than our DFT code's, gave the d states 1 to 9 points more of the valence edge, in one made the lowest empty state another band's, and moved the d states' centre up by up to 0.4 eV and the anion's p down by up to 0.6 in the five where those were compared, while another choice of orbitals often changes a share by 10 to 60% of itself."}, "notes": ["Our DFT code projects the states on free atoms' orbitals, made orthogonal by Löwdin's method, and our own script averages over energy, so counts and shares are approximate.", "A shell's centre is the mean energy of the middle 80% of its filled states, over all its element's atoms, and its marks are the means around their 10% and 90% points. Its count includes its share of the bonds, so a formally empty shell has one too.", "What a shell has below the lowest energy that is counted, as in the 2s bands of N, O and F, is left out, so its count can be short.", "In our tests against measurement (in arXiv:1505.05245 and arXiv:2007.11150), r²SCAN put the d states of Zn and Cd 1.6 to 3.2 eV too high.", "Energies are from the valence-band top, and states are counted down to −12 eV, or −17 for Zn 3d. A shell may have gaps between its marks, so its centre is a mean and needn't be a level. Weight in a distant band can pull a mark far out, and the centre too.", "The U lowers the filled states of the shell that it acts on and raises the empty ones, so these figures depend on its size.", "The shares of the highest filled and the lowest empty state are means over any states that are degenerate with them. Those within 0.3 eV can differ, since a flatter band nearby can outweigh that state.", "The rest of the states lies in shells that aren't named, such as most elements' outer s, or in no orbital, as between the atoms. Most metals' empty p shells aren't projected on, so their neighbours' counts and shares take in part of that weight.", "The remaining notes are on the crystal's structure and ground state.", "r²SCAN+U can choose the wrong magnetic order, or give one to a crystal that really has none."], "caution": "The crystal's structure or ground state is in some doubt; see the notes after the results.", "values": {"filled_shells": {"Ag 4d": {"electrons_per_atom": 9.3, "centre_eV": -2.23, "lower_mark_eV": -4.9, "upper_mark_eV": -0.7}, "Zn 3d": {"electrons_per_atom": 9.9, "centre_eV": -3.68, "lower_mark_eV": -5.3, "upper_mark_eV": -1.6}, "Ni 3d": {"electrons_per_atom": 8.1, "centre_eV": -2.04, "lower_mark_eV": -5.2, "upper_mark_eV": -0.6}, "F 2p": {"electrons_per_atom": 5.7, "centre_eV": -3.45, "lower_mark_eV": -5.5, "upper_mark_eV": -1.2}}, "shares_within_0.3_eV_of_the_valence_band_top_percent": {"F 2p": 42, "Ag 4d": 38, "Ni 3d": 14, "Zn 3d": 5, "the rest": 2}, "shares_within_0.3_eV_of_the_conduction_band_bottom_percent": {"Ag 4d": 59, "F 2p": 35, "Ni 3d": 3, "Zn 3d": 1, "the rest": 3}, "shares_of_the_highest_filled_state_percent": {"F 2p": 45, "Ag 4d": 37, "Ni 3d": 15, "Zn 3d": 1, "the rest": 2}, "shares_of_the_lowest_empty_state_percent": {"Ag 4d": 64, "F 2p": 29, "Ni 3d": 2, "Zn 3d": 1, "the rest": 4}, "other_spins_edge_below_the_valence_band_top_eV": 0.18, "other_spins_edge_above_the_conduction_band_bottom_eV": 3.44, "top_and_bottom_have_opposite_spins": false}, "structure": {"cell": {"a": 5.152, "b": 9.213, "c": 9.528, "beta": 91.56}, "sites": [["Ag", "4a", 0, 0, 0], ["Zn", "4e", 0, 0.3167, 0.25], ["Ni", "4e", 0, 0.6482, 0.25], ["F", "8f", 0.1596, 0.4864, 0.363], ["F", "8f", 0.1832, 0.1534, 0.3682], ["F", "8f", 0.1872, 0.2013, 0.8585]], "relaxed_in": "r²SCAN+U (U = 2.4 eV on Ni)", "starting_structure": "a calculated one from the Alexandria database"}, "ground_state": {"method": "r²SCAN+U", "program": "our DFT code", "energy_above_hull_meV_per_atom": 32, "magnetic_order": "ferrimagnetic", "kind_of_order_is_decided_in_this_method": false}, "notes_on_the_results": {"notes": ["The remaining notes are on the crystal's structure and ground state.", "The crystal's relaxation began in space group P-31c with 18 atoms in the primitive cell, and didn't keep that symmetry.", "The magnetic order is undecided, since the lowest states are too close to rank with confidence.", "The gap depends on the order: in r²SCAN+U and on the same k-points, another state, with opposed spins and no net moment, has a gap that is 0.15 eV wider.", "The crystal has moments on Ag, which has no U, and in our tests on such compounds the gap in r²SCAN+U was typically a third of HSE06's."]}, "run_times": {"this_property": ["Our DFT code, r²SCAN+U single point with density of states (36 atoms, 72 k-points, 396-point k-mesh for the density of states, spin-polarised): 5.9 min on 16 vCPUs (AMD EPYC)."]}}